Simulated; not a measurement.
{"formula": "FeSi2", "space_group": "Cmce", "property": "sound speeds, the Debye temperature, and rough estimates of the thermal conductivity", "method": {"name": "Christoffel's equation for sound, starting from the crystal as relaxed in PBE+D3", "program": "dft", "run_in": "PBE+D3", "by_quantity": ["Debye temperature, longitudinal speed of sound, transverse speed of sound: PBE+D3, from the elastic constants"], "in_general": "The elastic constants, from strained cells in the ground state's own method, give the speeds and the Debye temperature. Cahill's model gives the conductivity of a glass, and Slack's formula a rough one for the crystal, with no scattering calculated and the anharmonicity guessed from Poisson's ratio. In our test on 51 measured crystals, with r²SCAN's elastic constants, Slack's was typically off by a factor of 2.6, either way. The ground state's own program gives the stresses. Our own scripts fit the elastic constants to them, and apply the published formulas."}, "structure": {"cell": {"a": 9.752, "b": 7.699, "c": 7.737}, "sites": [["Fe", "8d", 0.2155, 0, 0], ["Fe", "8f", 0, 0.1914, 0.1864], ["Si", "16g", 0.1265, 0.0457, 0.7261], ["Si", "16g", 0.1285, 0.2258, 0.4489]], "relaxed_in": "PBE+D3", "starting_structure": "a measured one from the Crystallography Open Database"}, "values": {"longitudinal_sound_speed_of_a_polycrystal_in_km/s": 8.63, "shear_sound_speed_of_a_polycrystal_in_km/s": 5.23, "Debye_mean_of_the_sound_speeds_in_km/s": 5.78, "highest_sound_speed_in_any_direction_in_km/s": 8.95, "lowest_sound_speed_in_any_direction_in_km/s": 5.04, "acoustic_impedance_of_a_polycrystal_in_MRayl": 44.2, "Debye_temperature_from_the_elastic_constants_in_K": 749, "least_lattice_thermal_conductivity_at_300_K_by_Cahill's_model_in_W/(m_K)": 1.46, "lattice_thermal_conductivity_at_300_K_by_Slack's_formula_in_W/(m_K)": 26.9}, "notes_on_the_results": {"notes": ["Sound, from the elastic constants by the DFT code's PBE+D3: in a polycrystal 8.63 km/s lengthwise and 5.23 in shear, from a bulk modulus of 195 GPa, a shear modulus of 140 GPa and a density of 5.12 g/cm³. Its acoustic impedance is 44.2 MRayl.", "The three waves' speeds in km/s are 8.35, 5.14 and 5.04 along a; 8.92, 5.37 and 5.14 along b; 8.85, 5.37 and 5.04 along c. Over all directions they range from 5.04 to 8.95.", "Debye temperature: 749 K, from a mean speed of 5.78 km/s, which is over the single crystal's directions and weights the slowest waves most.", "Cahill's model gives 1.46 W/(m K) at 300 K for the conductivity that its lattice would have as a glass, which is roughly the least that it could have.", "Slack's formula gives 27 W/(m K) at 300 K, for 24 atoms in the primitive cell and a Grüneisen parameter of 1.33, which is only guessed from Poisson's ratio, 0.21. No scattering of phonons was calculated."]}, "run_times": {"this_calculation": ["PBE+D3 relaxation in a fixed cell for the elastic constants, 6 runs (24 atoms, 192 k-points, 4 steps): 17 to 34 s each on 16 vCPUs (AMD EPYC), summing to 2.4 min."]}}